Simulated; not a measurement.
{"formula": "TiFe4Si2", "space_group": "P4_2/mnm", "property": "magnetic ground state among collinear orders", "method": {"name": "r²SCAN", "program": "dft", "known_error": "On metals of V to Ni other than oxides and halides in our tests, it told rightly whether a magnet has a net moment or is an antiferromagnet in 82 of 96, made strong magnets' net moments 14% too large on average, and gave moments to 13 of 22 that have no magnetic order. Its competing phases and elements may have used any of our builds. Put on one zero, their energies agreed within 0.13 meV per atom in nine of ten, but about one magnetic run in fifty ended in another state."}, "notes": ["The moments are spins alone, and a site's is that within a sphere whose radius is about 0.4 of its atom's shortest bond.", "Moments that are too large can reverse the polarisation's sign, as they do in iron.", "r²SCAN puts the magnetic metals Cr, Fe and Co too low in energy beside many of their compounds, so one that has been made can seem unstable, most of all where that element is among its competing phases.", "In our tests r²SCAN made most magnetic metals' net moments too large, a few by over half. A weak moment can be several times too large, and even a large one may not be real."], "caution": "Some of these results are doubtful; see the notes after them.", "values": {"magnetic_order": "ferromagnetic", "kind_of_order_is_decided_in_this_method": true, "net_moment_μB_per_formula_unit": 8.73, "magnetisation_T": 1.15, "site_moments_μB": {"Ti": -0.25, "Fe": 2.37, "Si": -0.06}, "spin_polarisation_at_fermi_level_percent": -35, "list_of_orders": [{"order": "parallel spins", "energy_meV_per_magnetic_atom": 0}, {"order": "spins opposed in none of the Fe–Fe pairs at 2.38 Å, half at 2.57 Å and all at 4.45 Å", "energy_meV_per_magnetic_atom": 32}, {"order": "spins opposed in all of the Fe–Fe pairs at 2.38 Å, half at 2.57 Å and none at 4.45 Å", "energy_meV_per_magnetic_atom": 55}, {"order": "spins opposed in all of the Fe–Fe pairs at 2.38 Å, half at 2.57 Å and all at 4.45 Å", "energy_meV_per_magnetic_atom": 59}]}, "structure": {"cell": {"a": 6.749, "c": 3.893}, "sites": [["Ti", "2a", 0, 0, 0], ["Fe", "8i", 0.14, 0.6067, 0], ["Si", "4f", 0.2882, 0.2882, 0]], "relaxed_in": "r²SCAN", "starting_structure": "a guess, made by putting other elements into a structure that a learned potential had relaxed, and scaling its cell"}, "ground_state": {"method": "r²SCAN", "program": "dft", "energy_above_hull_meV_per_atom": 121}, "notes_on_the_results": {"notes": ["By their coarse meshes of k-points, the list's energies can be several meV off.", "The polarisation is averaged over about 0.1 eV, and is negative since it favours the minority spin.", "The opposed moments on Ti are too small to count in the order's name, and over 0.5 μB they would make it ferrimagnetic.", "This is the lowest state found from 23 collinear starts. The list's distances and energies, per Fe, are from rougher runs with fewer k-points, on the structure relaxed from parallel spins. With the two compared states relaxed and with the full k-points, the best other state lies 26 meV per Fe higher. The list leaves out further states, from +65 up."]}}